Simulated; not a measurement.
{"formula": "K2Mn3(HPO3)4", "space_group": "R-3m", "property": "magnetic ordering temperature, exchange couplings and magnons", "method": {"name": "r²SCAN+U (U = 1.7 eV on Mn) fit to collinear orders' energies, with a classical Monte Carlo", "program": "The DFT code and UppASD 6.0.2", "known_error": "On oxides and fluorides with a U it was mostly too low, and came within a quarter of the measured ordering temperature for 7 of 9 in our first test but only 1 of 11 in a second, where it gave 0.1 to 2 times the measured one, and it was far too high for a ferromagnetic iodide."}, "notes": ["These values belong to the calculated collinear order, which may well not be the real one, and another order would have others.", "The couplings are from the energies of collinear orders, with the relaxed crystal held. 12 runs were made, in cells of up to 50 atoms. The k-meshes have 18 to 49 points.", "The model leaves out anisotropy, which can hold a collinear order against a small gain.", "The Curie–Weiss temperature is much rougher than an ordering temperature, and can have the wrong sign where couplings compete.", "A coupling's neighbours are the number of such pairs that an atom of its first site has, on average.", "With the same couplings, quantum spins S would have mean-field and Curie–Weiss temperatures (S + 1)/S times as large as these classical ones.", "With a U the couplings and magnons may still be too strong. Classical spins order too low, which can hide that in the temperature.", "An element's sites are numbered as they come in the structure.", "The remaining notes are on the crystal's structure and ground state.", "In our tests on oxides of divalent Mn or Ni, the gap in r²SCAN with a U was mostly too narrow, by up to 1.8 eV.", "r²SCAN+U can choose the wrong magnetic order, or give one to a crystal that really has none."], "caution": "Some of these results are doubtful; see the notes after them.", "structure": {"cell": {"a": 5.452, "c": 35.162}, "sites": [["K", "6c", 0, 0, 0.1868], ["Mn", "3a", 0, 0, 0], ["Mn", "6c", 0, 0, 0.0847], ["H", "6c", 0, 0, 0.3438], ["H", "6c", 0, 0, 0.4019], ["P", "6c", 0, 0, 0.304], ["P", "6c", 0, 0, 0.4417], ["O", "18h", 0.1547, 0.8453, 0.5455], ["O", "18h", 0.1564, 0.8436, 0.7077]], "relaxed_in": "r²SCAN+U (U = 1.7 eV on Mn)", "starting_structure": "a measured one from the Crystallography Open Database"}, "values": {"neel_temperature_K": null, "mean_field_temperature_K": null, "curie_weiss_temperature_K": -69, "model_keeps_the_order": false, "magnon_bandwidth_meV": null, "mean_spins_with_what_they_induce_μB": {"Mn1": 5.0, "Mn2": 5.0}, "chief_couplings": [{"pair": "Mn1–Mn2", "distance_Å": 2.98, "neighbours": 2, "spins": "opposed", "J_meV": -10.1}, {"pair": "Mn1–Mn2", "distance_Å": 6.21, "neighbours": 12, "spins": "33% opposed", "J_meV": -0.07}, {"pair": "Mn1–Mn1", "distance_Å": 5.45, "neighbours": 6, "spins": "67% opposed", "J_meV": -1.0}, {"pair": "Mn2–Mn2", "distance_Å": 5.45, "neighbours": 6, "spins": "67% opposed", "J_meV": -0.42}, {"pair": "Mn2–Mn2", "distance_Å": 5.96, "neighbours": 1, "spins": "parallel", "J_meV": -0.07}, {"pair": "Mn2–Mn2", "distance_Å": 6.57, "neighbours": 3, "spins": "67% opposed", "J_meV": -0.04}]}, "ground_state": {"method": "r²SCAN+U", "program": "dft", "energy_above_hull_meV_per_atom": 0, "magnetic_order": "antiferromagnetic"}, "notes_on_the_results": {"notes": ["They are fitted to E = −Σ J e·e over pairs of unit vectors, so a positive J favours parallel spins. There are 6 couplings, out to 6.6 Å, which take in those of longer bonds. The fit misses the energies by 0.00 meV per spin, where those energies span 16 meV per spin.", "All of one atom's couplings add up to: Mn1 +21.9, Mn2 +10.7 meV. In such a sum each counts as positive where it favours this order. In the model, parallel spins lie 16 meV per spin above this order, with the structure held.", "Cooled in UppASD, the model ends in a spiral or canted state, 0.25 meV per spin below this order. That gain is 3.4% of the cooled state's energy. In that state the Mn1–Mn1 pairs at 5.45 Å that are parallel in this order have a mean cosine of −0.50, and the Mn2–Mn2 pairs at 5.45 Å that are parallel in this order have a mean cosine of −0.50.", "In a classical Monte Carlo (UppASD) the cooled state orders at 6.1 K, against 62 K in mean field. Since that state isn't the collinear order that was calculated, neither of its temperatures is given as a value. In one direction its order has next to no stiffness, since its layers or chains are hardly coupled or since couplings cancel, and a lone layer or chain of such spins never quite orders. So the Monte Carlo's figure is only an estimate: the temperature at which the order spreads across the finite sample that was simulated, or across one of its layers. Whether and where the real crystal orders would depend on its anisotropy and on quantum fluctuations, which are left out."]}, "run_times": {"this_property": ["r²SCAN+U single point, 9 runs (50 atoms, spin-polarised): from 11 s (25 k-points) to 22 s (18 k-points) on 16 vCPUs (AMD EPYC), summing to 2.1 min.", "r²SCAN+U single point, 3 runs (25 atoms, 49 k-points, spin-polarised): 14 to 23 s each on 4 vCPUs (AMD EPYC), summing to 52 s.", "UppASD, classical Heisenberg Monte Carlo temperature scan with the model's ground state (6 spins and 54 couplings per cell, supercells of some thousands of spins): 99 s on 16 vCPUs (AMD EPYC).", "Together these used 64 vCPU-minutes."]}}